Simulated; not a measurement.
{"formula": "Gd3YO6", "space_group": "R-3", "property": "surface energy and band edges", "of": {"face": "(1 0 -1 1)", "terminations": ["half a plane of Gd, with O at 0.42 Å and O at 1.00 Å beneath it as cut", "half a plane of Gd, with O at 0.45 Å and O at 1.07 Å beneath it as cut"]}, "method": {"name": "r²SCAN on a slab, with HSE06 for the band edges that are marked so", "program": "dft", "known_error": "Magnets with a gap are untested, and on ten faces of other crystals ionisation energies were on average 0.8 eV too low in r²SCAN and 0.4 eV off in HSE06, and up to 1.7 and 1.1 too low."}, "notes": ["The slab was started in the crystal's magnetic order, and no other was tried at the face.", "The band edges are the crystal's own, and leave out the face's states in the gap, which either side may hold.", "The moments are sizes, for each element's outermost atoms, however deep those lie. Each is within a sphere whose radius is about 0.4 of its atom's shortest bond, so a change in that bond at the face changes the value by that alone.", "The cut leaves half of one plane on each side, and a face that ends in a whole plane can have very different values.", "The cut breaks 10.9 Gd–O (2.25 to 2.40 Å) and 4.4 Y–O (2.24 to 2.27 Å) bonds per nm², for the two new faces together.", "The slab's two sides differ, so its energy and stress are their means, and any pair of numbers is in the order of the terminations.", "The slab's atoms weren't shaken in DFT, so any distortion that orders the orbitals at the face may have been missed. In our tests with a U on six faces whose ions have a choice of orbitals, shaking lowered two surface energies, by 12 and 23%.", "The slab is bare and stoichiometric. A learned potential (PET-OMat, with Tb for Gd) chose its cut and starting positions, from which r²SCAN relaxed it, with its middle held. A reconstruction may have been missed.", "The remaining notes are on the crystal's structure and ground state.", "The gap in r²SCAN is typically 20 to 30% too narrow, by our tests.", "r²SCAN can choose the wrong magnetic order, or give one to a crystal that really has none."], "caution": "Some of these results are doubtful; see the notes after them.", "structure": {"cell": {"a": 9.727, "c": 11.405}, "sites": [["Gd", "18f", 0.0386, 0.2658, 0.2096], ["Y", "3a", 0, 0, 0], ["Y", "3b", 0, 0, 0.5], ["O", "18f", 0.0279, 0.1868, 0.8719], ["O", "18f", 0.0269, 0.2168, 0.4036]], "relaxed_in": "r²SCAN", "starting_structure": "a calculated one from the Materials Project", "slab": {"atoms": 120, "thickness_A": 20.3, "surface_cell": {"a": 9.45, "b": 9.73, "gamma": 90.0}}}, "values": {"mean_surface_energy_J_per_m2": 1.39, "ionisation_energy_eV": [5.17, 5.12], "electron_affinity_eV": [0.82, 0.77], "ionisation_energy_hse06_eV": [5.85, 5.81], "electron_affinity_hse06_eV": [0.34, 0.29], "filled_surface_states_above_valence_top_eV": 0.76, "empty_surface_states_below_conduction_bottom_eV": 0.99, "mean_tensile_surface_stress_averaged_over_directions_N_per_m": 0.6, "outer_atoms_move_out_from_slab_middle_A": [{"Gd": -0.27}, {"Gd": -0.18}], "moment_within_spheres_of_topmost_atoms_μB": [{"Gd": 6.75}, {"Gd": 6.74}], "their_moment_within_spheres_in_the_crystal_μB": [{"Gd": 6.84}, {"Gd": 6.84}]}, "ground_state": {"method": "r²SCAN", "program": "dft", "energy_above_hull_meV_per_atom": 15, "magnetic_order": "antiferromagnetic"}, "notes_on_the_results": {"notes": ["Relaxing forms new Gd–O bonds of 2.33 Å in place of severed ones.", "It moves O atoms by up to 1.7 Å, so the values are of a face that has rearranged, and may no longer end as it was cut.", "Another cut of this face, which the learned potential puts about as low or lower, wasn't calculated to the end or failed a check."]}, "run_times": {"this_property": ["The learned potential PET-OMat, first guess at the structure, which DFT may not use (20 atoms): 9 s on 4 vCPUs (AMD EPYC).", "The learned potential PET-OMat, screening and relaxations of candidate slabs, 7 runs: from 12 s (at most 96 atoms) to 3.2 min (at most 96 atoms, 12 faces) on 16 vCPUs, summing to 13 min.", "r²SCAN relaxation in a fixed cell, 2 runs (spin-polarised, cell with vacuum, 7 steps): 4.1 min (100 atoms, 3 k-points) and 8.5 min (120 atoms, 4 k-points) on 16 vCPUs (AMD EPYC).", "r²SCAN single point, 2 runs (spin-polarised, cell with vacuum): 83 s (100 atoms, 3 k-points) and 3.5 min (120 atoms, 4 k-points) on 16 vCPUs (AMD EPYC).", "r²SCAN single point, 2 runs (20 atoms, spin-polarised): 37 s (36 k-points) and 73 s (56 k-points) on 4 vCPUs.", "r²SCAN relaxation in a fixed cell, 3 runs (spin-polarised, cell with vacuum): from 2.3 min (80 atoms, 4 k-points, 5 steps) to 8.8 min (160 atoms, 3 k-points, 7 steps) on 16 vCPUs (AMD EPYC), summing to 15 min.", "r²SCAN relaxation in a fixed cell (180 atoms, 4 k-points, spin-polarised, cell with vacuum, 5 steps): 5.7 min on 32 vCPUs (AMD EPYC).", "r²SCAN single point, 12 runs (spin-polarised): from 50 s (40 atoms, 36 k-points) to 11 min (120 atoms, 9 k-points, cell with vacuum) on 16 vCPUs (AMD EPYC), summing to 53 min.", "r²SCAN single point (20 atoms, 36 k-points, spin-polarised): 46 s on 4 vCPUs (AMD EPYC).", "r²SCAN single point with band energies, 3 runs (spin-polarised, cell with vacuum): from 10 min (120 atoms, 9 k-points, bands at 14 k-points) to 21 min (180 atoms, 4 k-points, bands at 14 k-points) on 16 vCPUs (AMD EPYC), summing to 44 min.", "r²SCAN single point with band energies (20 atoms, 3×3×3 k-mesh, bands at 1 k-point, spin-polarised): 23 s on 4 vCPUs (AMD EPYC).", "HSE06 single point with band energies (20 atoms, 3×3×3 k-mesh, bands at 1 k-point, spin-polarised): 65 s on 16 vCPUs (AMD EPYC).", "HSE06 single point, 3 runs (spin-polarised, cell with vacuum): from 7.0 min (100 atoms, 2 k-points) to 13 min (120 atoms, 2 k-points) on 16 vCPUs (AMD EPYC), summing to 29 min.", "Together these used 49 vCPU-hours.", "These runs were for 4 cuts of its faces together."]}}